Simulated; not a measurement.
{"formula": "NpHCl5", "space_group": "C2/c", "property": "refractive index and optical absorption", "method": {"name": "r²SCAN+rVV10 by independent particles, moved to HSE06's gap, without excitons, local fields, phonons or spin–orbit coupling", "program": "dft", "known_error": "We have no test on magnets, and in our tests on 54 other crystals with direct gaps over 1.2 eV, it missed the refractive index measured below the gap by 3% on average."}, "notes": ["Spin–orbit coupling, which is left out, splits a partly filled f shell, and may change the gap and this spectrum markedly.", "The onsets share the error of HSE06's gap. We have no test on such magnets, and in our tests on four magnetic dioxides of actinides HSE06 missed the measured gap by 0.3 eV on average.", "Coordinates of k are in the reciprocal axes of the conventional cell.", "The remaining notes are on the crystal's structure and ground state.", "A partly filled 5f shell has several states in r²SCAN, and a calculation can end in one that is up to 0.1 eV per atom above the lowest, with another gap and another ranking of the magnetic orders.", "The ground state's moments on neptunium are the spins alone, without the orbital moments that spin–orbit coupling brings. The real moments on neptunium, and their order, may be quite different, or they may vanish.", "r²SCAN puts the filled 5f levels of neptunium too high and the empty ones too low, so the real gap may be much wider than r²SCAN's, as it was by 1.5 to 2 eV in our tests of three dioxides.", "r²SCAN+rVV10 can choose the wrong magnetic order, or give one to a crystal that really has none."], "caution": "Some of these results are doubtful; see the notes after them.", "structure": {"cell": {"a": 6.809, "b": 12.428, "c": 9.005, "beta": 107.03}, "sites": [["Np", "4c", 0.25, 0.25, 0], ["H", "4e", 0, 0.147, 0.25], ["Cl", "4e", 0, 0.6501, 0.25], ["Cl", "8f", 0.0559, 0.1427, 0.4303], ["Cl", "8f", 0.2065, 0.4024, 0.1672]], "relaxed_in": "r²SCAN+rVV10", "starting_structure": "a calculated one from the Alexandria database"}, "values": {"refractive_index_at_long_wavelengths": 1.82, "electronic_permittivity": 3.31, "refractive_index_at_589_nm": 1.86, "refractive_index_at_589_nm_by_polarisation": {"perpendicular to the bc plane": 1.76, "along b": 1.85, "along c": 1.96}, "birefringence_at_long_wavelengths": 0.177, "birefringence_at_589_nm": 0.192, "abbe_number": 26, "onset_of_direct_absorption_at_1_per_μm_eV": 3.35, "onset_above_band_gap_eV": 0.24, "onset_of_direct_absorption_at_10_per_μm_eV": 4.58, "direct_absorption_at_589_nm_per_μm": 0, "efficiency_of_an_ideal_solar_cell_0.5_μm_thick_by_direct_absorption_percent": 1.9}, "ground_state": {"method": "r²SCAN+rVV10", "program": "dft", "energy_above_hull_meV_per_atom": 56, "magnetic_order": "ferromagnetic", "kind_of_order_is_decided_in_this_method": false}, "notes_on_the_results": {"notes": ["Every transition is moved up by 1.65 eV, which makes the least direct gap 3.10 eV, as in HSE06. That is also its band gap.", "The transition across r²SCAN+rVV10's least direct gap, at the zone-boundary point k = (0, 1, 0), is forbidden or nearly so: its Kane energy 2|p|²/m is under 0.01 eV. No transition at that point up to 3.0 eV higher has a mean Kane energy of 1 eV.", "Some polarisation reaches 1 per μm at 3.30 eV, and at 3.42 eV all of them do, a spread of 0.12 eV. The first polarisation lies at 29° from c and the last along b, 90° apart.", "Up to 10 eV, the mean ε₂, smoothed by 0.1 eV, has peaks of 0.30 at 3.6 eV, 1.0 at 4.8 eV, 3.1 at 6.7 eV and 3.2 at 8.4 eV.", "Sunlight (AM1.5G) offers 1.3 mA/cm² above the band gap of 3.10 eV, of which a film 500 nm thick on a mirror, with no reflection at its front, absorbs 0.7. With only the radiative loss of a perfect absorber with that gap, a film's efficiency would be 1.9%. That is as uncertain as the absorption near the edge.", "The shift exceeds the gap that it corrects, so the strength of the absorption near the edge is uncertain. Where that absorption is strong, the index is uncertain too, even at long wavelengths. In a magnet one shift for all transitions is crude, and those within an ion's own shell, which colour many such crystals, are missing. Local fields would lower the index and the absorption most for light polarised perpendicular to its layers. In our tests on four layered semiconductors, that index less the one within the layers was 0.2 to 0.6 too high, so a large birefringence may be half the real one, and a small one many times too small or of the wrong sign. With Np, spin–orbit coupling could lower the edge by anything from almost nothing to about 1.2 eV, and no value from this spectrum is corrected for that. If p, d or f levels of Np form a band edge, spin–orbit coupling mixes them, which can brighten a weak or forbidden transition, though not one that parity forbids, and can shrink the spread between polarisations. r²SCAN+rVV10 misplaces the f levels of Np, so the transitions from or to them are unreliable.", "The remaining notes are on the crystal's structure and ground state.", "The magnetic order is undecided, since the lowest states are too close to rank with confidence."]}, "run_times": {"this_property": ["HSE06 single point with band energies, 2 runs (14 atoms, 3×3×3 k-mesh, bands at 5 k-points, spin-polarised): 4.8 to 5.0 min each on 16 vCPUs (Intel Xeon).", "PBEsol+U single point, 2 runs (14 atoms, 12 k-points, spin-polarised): 16 to 60 s each on 4 vCPUs (Intel Xeon).", "PBEsol+U search for the lowest filling of the orbitals (14 atoms, 12 k-points, spin-polarised, light settings): 72 s on 4 vCPUs (Intel Xeon).", "r²SCAN+rVV10 single point with independent-particle optics, 2 runs (14 atoms, 192 k-points, spin-polarised): 6.7 min (1 k-point for the optics, 46 empty bands) and 26 min (90 empty bands, k·p interpolation between the k-points) on 16 vCPUs (Intel Xeon).", "Together these used 12 vCPU-hours."]}}